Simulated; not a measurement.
{"material": "amorphous Ga₀.₉Si₀.₁O₁.₅₅ on monolayer MoTe₂", "family": "amorphous insulators on monolayer channels", "design": {"channel": "MoTe2", "host": "Ga", "guest": "Si", "share": 0.1, "nitrogen": 0}, "what": "one periodic stack of amorphous Ga₀.₉Si₀.₁O₁.₅₅ and monolayer MoTe₂, with two interfaces", "formula": "Ga60Mo12H8O108Si7Te24", "method": "A stack is periodic, with one perfect trigonal prismatic sheet of 12 formula units between the two faces of a film of the insulator. The film was melted and quenched alone by the learned potential PET-MAD, with every mass set to 25 u, and four hydrogens on each face, which extra anions balance (two H₂O in an oxide). Restraints kept it within 21 Å, the anions apart, and each hydrogen on an anion near its face. That potential, with D3's dispersion, laid the sheet on the film and set the stack's height. Then r²SCAN+rVV10 relaxed its atoms for up to about eight steps at Γ, and r²SCAN at one other k-point lined up the sheet and the film's middle by the potentials at their atoms. The insulator's edges are medians over 6 cells of the glass alone, which PET-MAD quenched and r²SCAN relaxed. They are from PBE0 with 1/ε∞ of exact exchange, in one snapshot of PET-MAD's zero-point and 300 K vibrations. The sheet is cut from the 2H crystal, as r²SCAN+rVV10 relaxes that. Its edges are the free sheet's in HSE06, each moved as spin–orbit coupling moves r²SCAN's. The code is our DFT code, but for the crystal, the spin–orbit shifts and the glass's ε∞, which are VASP's.", "check_against_measurements": {"summary": "This method failed its check, against 20 barriers for holes by photoemission on MoS₂ and WS₂ of one or more layers. A change of insulator was 1.31 eV off (root mean square), where 0.5 was allowed and predicting no change gives 1.28. The values were 1.0 eV off, and the worst, one each of TiO₂ and ZnO, 2.5 eV. Three changes of channel on silica were 0.95 eV off, against 0.57. Six conduction edges by internal photoemission were from 0.4 eV too low to 1.4 eV too high. These figures are from before hydrogen was tethered to the anions in the melt. The channel's gap, which the barrier for electrons subtracts, is unchecked, as are the density, the permittivity and the bonds.", "properties": {}}, "caveats": ["The barriers rest on the dipoles of the film's faces, which the potential and the assumed amount of hydrogen set, and the standard errors leave that out. The potential feels no long-range field, and nothing keeps a film unpolarised. So a stack's barriers are for the film's middle, between faces whose own can differ by 2 eV. An insulator that is grown on a sheet may meet it quite differently, and its screening of the sheet's gap isn't included.", "A stack has a gap if r²SCAN gives it over 0.3 eV at its one k-point. The others are averaged in, and the mean is unsound if they are the majority.", "By our own rule, a cell is partly crystallised if its cations' strongest Bragg peak is over half a perfect crystal's. Glassy ones have 0.15 to 0.4 of it, and some lie between.", "The hybrid's gaps of these glasses can miss those of real films by about 2 eV either way. Silica's is 9.9 eV against a measured 8.9 (Afanas'ev and Stesmans, 2000).", "The quick quench leaves defects in some films, such as molecules of water, or silicon with under four anions."], "this_stack": {"electron_barrier_ev": -0.421, "hole_barrier_ev": 4.212, "r2scan_gap_at_one_k_point_ev": 0.728}, "mean_of_all_stacks": {"electron_barrier_ev": -0.039, "hole_barrier_ev": 3.83, "percent_with_a_gap": 93.75}, "partly_crystallised": false, "strongest_bragg_peak_of_the_cations": 0.149, "closest_pair_across_without_hydrogen": {"atoms": "Te–O", "angstrom": 3.05}, "hydrogens_on_no_anion": 0, "oxygens_with_two_or_more_hydrogens": 0, "silicons_with_under_four_anions": 0, "quench_ps": 15.3, "structure_from_learned_potential": {"lattice_angstrom": [[12.271, 0.0, 0.0], [-6.135, 10.627, 0.0], [0.0, 0.0, 26.651]], "sites_fractional": [["Mo", 0.168, 0.6681, 0.0683], ["Te", 0.8368, 0.3354, 0.0003], ["Te", 0.8368, 0.3359, 0.1329], ["Mo", 0.3351, 0.0025, 0.0685], ["Te", 0.0027, 0.6706, 0.0009], ["Te", 0.0015, 0.6674, 0.1365], ["Mo", 0.1698, 0.169, 0.0676], ["Te", 0.8367, 0.8359, 0.0021], ["Te", 0.8336, 0.8352, 0.1368], ["Mo", 0.3347, 0.5016, 0.067], ["Te", 0.0017, 0.1676, 0.0001], ["Te", 0.0041, 0.1695, 0.1343], ["Mo", 0.4999, 0.834, 0.0677], ["Te", 0.1692, 0.5033, 0.9992], ["Te", 0.1697, 0.5017, 0.1354], ["Mo", 0.503, 0.3359, 0.0681], ["Te", 0.1667, 0.9998, 0.0013], ["Te", 0.1695, 0.0039, 0.1365], ["Mo", 0.6688, 0.6682, 0.0685], ["Te", 0.3363, 0.3348, 0.9998], ["Te", 0.3359, 0.3363, 0.1355], ["Mo", 0.8353, 0.002, 0.0685], ["Te", 0.5031, 0.6688, 0.0], ["Te", 0.4997, 0.6678, 0.1343], ["Mo", 0.6681, 0.1685, 0.0675], ["Te", 0.3339, 0.8352, 0.001], ["Te", 0.3347, 0.8347, 0.1358], ["Mo", 0.8362, 0.5033, 0.0675], ["Te", 0.5018, 0.1684, 0.0004], ["Te", 0.503, 0.1697, 0.1357], ["Mo", 0.0021, 0.8356, 0.0699], ["Te", 0.6693, 0.5021, 0.0003], ["Te", 0.6694, 0.5019, 0.1359], ["Mo", 0.0048, 0.3363, 0.0671], ["Te", 0.6671, 0.0006, 0.0013], ["Te", 0.6663, 0.0003, 0.1347], ["O", 0.136, 0.9298, 0.293], ["O", 0.6978, 0.3862, 0.7977], ["O", 0.4944, 0.4124, 0.4609], ["O", 0.5543, 0.7008, 0.8634], ["O", 0.6371, 0.3072, 0.4477], ["O", 0.7373, 0.5532, 0.5352], ["Ga", 0.3432, 0.2751, 0.6036], ["O", 0.4712, 0.3362, 0.7436], ["Ga", 0.1158, 0.141, 0.524], ["O", 0.4008, 0.745, 0.795], ["Ga", 0.7775, 0.3829, 0.3983], ["Ga", 0.7935, 0.2035, 0.8711], ["O", 0.1081, 0.3761, 0.255], ["Ga", 0.5612, 0.7567, 0.7922], ["O", 0.1381, 0.4976, 0.6999], ["Ga", 0.7548, 0.2988, 0.7606], ["Ga", 0.9459, 0.8461, 0.8521], ["O", 0.2327, 0.278, 0.5581], ["O", 0.8343, 0.3926, 0.2491], ["O", 0.7413, 0.2096, 0.3891], ["O", 0.0963, 0.2812, 0.796], ["O", 0.2067, 0.7636, 0.7203], ["O", 0.8989, 0.4071, 0.4953], ["Ga", 0.1184, 0.7978, 0.4949], ["Ga", 0.2159, 0.4346, 0.5764], ["Ga", 0.2404, 0.8701, 0.8714], ["O", 0.2547, 0.6251, 0.5953], ["O", 0.0484, 0.8787, 0.7518], ["O", 0.6313, 0.4836, 0.8656], ["O", 0.7274, 0.7175, 0.4206], ["O", 0.2578, 0.6185, 0.4777], ["O", 0.431, 0.6325, 0.3939], ["O", 0.7256, 0.0159, 0.5678], ["Ga", 0.99, 0.7895, 0.3086], ["Ga", 0.5013, 0.4959, 0.7306], ["Si", 0.4972, 0.2938, 0.4359], ["O", 0.2972, 0.9112, 0.8055], ["O", 0.66, 0.1526, 0.2918], ["O", 0.482, 0.2982, 0.3752], ["O", 0.6361, 0.2118, 0.7143], ["Ga", 0.7669, 0.9777, 0.7447], ["O", 0.9778, 0.243, 0.4298], ["O", 0.9027, 0.744, 0.6073], ["O", 0.8702, 0.9907, 0.4131], ["O", 0.4923, 0.9572, 0.7225], ["O", 0.9568, 0.4593, 0.3843], ["Ga", 0.2675, 0.3928, 0.8048], ["O", 0.8638, 0.6969, 0.7018], ["O", 0.9563, 0.7751, 0.4858], ["Ga", 0.6803, 0.65, 0.2847], ["Ga", 0.6888, 0.7961, 0.4716], ["O", 0.1405, 0.1701, 0.2534], ["O", 0.8056, 0.5237, 0.4385], ["Ga", 0.8723, 0.5318, 0.2884], ["O", 0.7958, 0.0724, 0.9007], ["O", 0.9103, 0.5312, 0.8803], ["O", 0.8339, 0.6605, 0.2762], ["Ga", 0.989, 0.3501, 0.7987], ["Ga", 0.666, 0.302, 0.2829], ["O", 0.0645, 0.8038, 0.8634], ["O", 0.1756, 0.4173, 0.3551], ["Ga", 0.4083, 0.6651, 0.5073], ["O", 0.9321, 0.044, 0.737], ["Ga", 0.9274, 0.2674, 0.5009], ["O", 0.8095, 0.205, 0.8], ["Ga", 0.85, 0.7251, 0.5402], ["O", 0.0156, 0.6321, 0.6564], ["O", 0.7273, 0.0174, 0.3517], ["O", 0.3542, 0.6055, 0.2816], ["Ga", 0.6566, 0.4499, 0.5917], ["O", 0.2191, 0.9496, 0.5321], ["Ga", 0.8006, 0.9536, 0.8646], ["O", 0.787, 0.833, 0.5281], ["O", 0.1314, 0.929, 0.6474], ["O", 0.4639, 0.822, 0.535], ["O", 0.3778, 0.6562, 0.6904], ["Ga", 0.5757, 0.6391, 0.3794], ["O", 0.5321, 0.3221, 0.2764], ["Ga", 0.9418, 0.3146, 0.2536], ["Ga", 0.3269, 0.0718, 0.7934], ["O", 0.5073, 0.0549, 0.525], ["Ga", 0.3175, 0.205, 0.7185], ["O", 0.5665, 0.0698, 0.6314], ["O", 0.1117, 0.5462, 0.8021], ["O", 0.919, 0.9121, 0.3098], ["O", 0.9034, 0.2502, 0.3213], ["O", 0.2627, 0.4277, 0.6407], ["O", 0.5617, 0.5703, 0.6713], ["Ga", 0.0736, 0.5419, 0.5035], ["Ga", 0.9842, 0.9234, 0.6277], ["Si", 0.9301, 0.737, 0.7561], ["Ga", 0.7512, 0.419, 0.4982], ["O", 0.6371, 0.8144, 0.7268], ["O", 0.7034, 0.2724, 0.8946], ["O", 0.7654, 0.5021, 0.642], ["O", 0.3283, 0.008, 0.9082], ["O", 0.1357, 0.1119, 0.4602], ["O", 0.9738, 0.0073, 0.8427], ["O", 0.457, 0.1755, 0.8305], ["Si", 0.7529, 0.1555, 0.3349], ["O", 0.3913, 0.1639, 0.459], ["O", 0.5799, 0.522, 0.3347], ["Ga", 0.5273, 0.3399, 0.8122], ["Ga", 0.6138, 0.9877, 0.5153], ["Ga", 0.0367, 0.6369, 0.841], ["O", 0.967, 0.3447, 0.8705], ["Ga", 0.769, 0.0702, 0.4264], ["O", 0.5535, 0.8153, 0.6272], ["O", 0.3217, 0.4488, 0.7377], ["Ga", 0.3637, 0.0256, 0.4897], ["Ga", 0.4811, 0.4831, 0.5171], ["Si", 0.8845, 0.6371, 0.6509], ["Ga", 0.3577, 0.84, 0.7549], ["O", 0.0963, 0.1623, 0.3485], ["O", 0.2279, 0.6782, 0.3684], ["O", 0.9773, 0.7395, 0.3774], ["Ga", 0.8639, 0.6885, 0.4281], ["O", 0.5828, 0.6232, 0.2314], ["Ga", 0.4006, 0.7854, 0.6007], ["O", 0.0277, 0.9956, 0.5651], ["Ga", 0.2627, 0.7302, 0.4326], ["O", 0.6695, 0.7617, 0.33], ["O", 0.3236, 0.0521, 0.7227], ["O", 0.0321, 0.6473, 0.3033], ["O", 0.758, 0.1419, 0.4853], ["O", 0.6655, 0.3187, 0.5601], ["O", 0.8476, 0.1652, 0.2211], ["Si", 0.2705, 0.508, 0.6898], ["O", 0.3049, 0.5121, 0.8532], ["Ga", 0.7024, 0.9656, 0.6327], ["Ga", 0.1447, 0.6807, 0.6097], ["O", 0.2578, 0.2096, 0.6599], ["Ga", 0.0498, 0.1079, 0.7852], ["Ga", 0.0536, 0.6336, 0.3732], ["Si", 0.5941, 0.0765, 0.6918], ["Ga", 0.1821, 0.3127, 0.301], ["O", 0.0814, 0.4078, 0.5354], ["O", 0.5734, 0.6052, 0.7839], ["O", 0.8471, 0.9472, 0.6288], ["O", 0.3896, 0.144, 0.5938], ["Ga", 0.6726, 0.6443, 0.8454], ["O", 0.6993, 0.9205, 0.8089], ["Si", 0.4777, 0.3681, 0.3233], ["O", 0.2906, 0.8474, 0.6176], ["O", 0.8393, 0.731, 0.8014], ["Ga", 0.065, 0.574, 0.7323], ["Ga", 0.0861, 0.043, 0.3019], ["O", 0.3637, 0.5198, 0.5419], ["O", 0.9667, 0.1503, 0.5273], ["Ga", 0.7471, 0.4232, 0.8661], ["O", 0.7213, 0.055, 0.6913], ["Ga", 0.0405, 0.1277, 0.4143], ["Ga", 0.2677, 0.6287, 0.8355], ["O", 0.5483, 0.6518, 0.4915], ["O", 0.9234, 0.4051, 0.7464], ["Ga", 0.8678, 0.9958, 0.5572], ["O", 0.4948, 0.4099, 0.5786], ["O", 0.2024, 0.7048, 0.8758], ["O", 0.3828, 0.3548, 0.8348], ["Ga", 0.5479, 0.1597, 0.5804], ["O", 0.0764, 0.6695, 0.5459], ["Ga", 0.5419, 0.7056, 0.6767], ["O", 0.7918, 0.7976, 0.8834], ["O", 0.9827, 0.6436, 0.7727], ["O", 0.0827, 0.6567, 0.4488], ["O", 0.3456, 0.3528, 0.3093], ["O", 0.6394, 0.9117, 0.457], ["Ga", 0.1777, 0.8979, 0.7111], ["Ga", 0.0139, 0.3502, 0.3752], ["O", 0.7481, 0.4215, 0.3343], ["Ga", 0.261, 0.9776, 0.5993], ["Ga", 0.3068, 0.5852, 0.3468], ["O", 0.2789, 0.8777, 0.454], ["O", 0.2174, 0.145, 0.7783], ["Ga", 0.8021, 0.914, 0.35], ["H", 0.2788, 0.5558, 0.2619], ["H", 0.7607, 0.132, 0.2306], ["H", 0.0768, 0.1643, 0.2303], ["H", 0.5047, 0.6153, 0.2444], ["H", 0.9599, 0.4172, 0.8819], ["H", 0.4046, 0.402, 0.8657], ["H", 0.3916, 0.0757, 0.887], ["H", 0.4695, 0.6259, 0.8646]]}, "structure_after_r2scan": {"lattice_angstrom": [[12.271, 0.0, 0.0], [-6.135, 10.627, 0.0], [0.0, 0.0, 26.651]], "sites_fractional": [["Mo", 0.1722, 0.7117, 0.0628], ["Te", 0.843, 0.3804, 0.9977], ["Te", 0.8443, 0.3803, 0.1298], ["Mo", 0.3417, 0.0485, 0.063], ["Te", 0.0061, 0.7137, 0.9959], ["Te", 0.0087, 0.7134, 0.132], ["Mo", 0.1768, 0.2135, 0.063], ["Te", 0.8426, 0.8831, 0.9979], ["Te", 0.8413, 0.8811, 0.1318], ["Mo", 0.3426, 0.5482, 0.0629], ["Te", 0.009, 0.2129, 0.9957], ["Te", 0.0127, 0.2138, 0.1306], ["Mo", 0.5056, 0.8777, 0.062], ["Te", 0.1749, 0.5459, 0.9952], ["Te", 0.1768, 0.5481, 0.131], ["Mo", 0.51, 0.381, 0.0637], ["Te", 0.1734, 0.0459, 0.996], ["Te", 0.1767, 0.048, 0.1314], ["Mo", 0.6741, 0.7136, 0.0641], ["Te", 0.3437, 0.3809, 0.9956], ["Te", 0.3426, 0.3815, 0.1309], ["Mo", 0.842, 0.0493, 0.0643], ["Te", 0.5092, 0.713, 0.9949], ["Te", 0.5071, 0.7141, 0.1309], ["Mo", 0.6728, 0.2127, 0.0639], ["Te", 0.3378, 0.8796, 0.995], ["Te", 0.3402, 0.8793, 0.1297], ["Mo", 0.8425, 0.549, 0.0641], ["Te", 0.5095, 0.2151, 0.9955], ["Te", 0.508, 0.214, 0.1316], ["Mo", 0.0093, 0.8804, 0.0646], ["Te", 0.6763, 0.5486, 0.9964], ["Te", 0.6756, 0.5476, 0.1319], ["Mo", 0.0125, 0.3802, 0.0636], ["Te", 0.6742, 0.0482, 0.9965], ["Te", 0.6698, 0.0429, 0.1299], ["O", 0.1062, 0.9191, 0.2961], ["O", 0.7201, 0.3846, 0.7931], ["O", 0.5043, 0.4252, 0.4593], ["O", 0.5646, 0.6845, 0.8573], ["O", 0.6213, 0.2898, 0.4495], ["O", 0.6912, 0.566, 0.5436], ["Ga", 0.3281, 0.2948, 0.612], ["O", 0.4836, 0.3227, 0.7371], ["Ga", 0.1187, 0.1396, 0.5257], ["O", 0.4137, 0.7329, 0.791], ["Ga", 0.7654, 0.3775, 0.4018], ["Ga", 0.7975, 0.1843, 0.8676], ["O", 0.0943, 0.3839, 0.2635], ["Ga", 0.5715, 0.7409, 0.7858], ["O", 0.1535, 0.4905, 0.6934], ["Ga", 0.77, 0.2887, 0.7584], ["Ga", 0.9532, 0.8292, 0.851], ["O", 0.2293, 0.2819, 0.5576], ["O", 0.808, 0.3829, 0.2522], ["O", 0.7325, 0.2047, 0.3923], ["O", 0.1063, 0.265, 0.7929], ["O", 0.2172, 0.7506, 0.7194], ["O", 0.8958, 0.3991, 0.503], ["Ga", 0.1121, 0.7948, 0.5058], ["Ga", 0.2362, 0.4477, 0.5676], ["Ga", 0.242, 0.8542, 0.8706], ["O", 0.2598, 0.611, 0.5947], ["O", 0.0486, 0.8576, 0.7531], ["O", 0.6397, 0.4671, 0.8612], ["O", 0.7529, 0.7162, 0.4224], ["O", 0.2506, 0.6256, 0.4794], ["O", 0.4098, 0.6138, 0.4097], ["O", 0.7266, 0.0135, 0.5685], ["Ga", 0.9622, 0.7788, 0.3136], ["Ga", 0.5099, 0.4807, 0.7255], ["Si", 0.4863, 0.2898, 0.4414], ["O", 0.3097, 0.8952, 0.8058], ["O", 0.641, 0.1431, 0.2967], ["O", 0.4544, 0.2755, 0.3817], ["O", 0.6492, 0.2054, 0.7124], ["Ga", 0.7813, 0.9616, 0.7394], ["O", 0.9572, 0.226, 0.4305], ["O", 0.9069, 0.7415, 0.6097], ["O", 0.856, 0.9737, 0.4201], ["O", 0.5049, 0.9469, 0.7216], ["O", 0.947, 0.4546, 0.389], ["Ga", 0.2779, 0.375, 0.8015], ["O", 0.862, 0.6738, 0.7028], ["O", 0.9486, 0.7645, 0.4962], ["Ga", 0.644, 0.6375, 0.2994], ["Ga", 0.7259, 0.825, 0.4645], ["O", 0.1105, 0.1645, 0.2568], ["O", 0.7919, 0.506, 0.4496], ["Ga", 0.8431, 0.5235, 0.2895], ["O", 0.7946, 0.0503, 0.8961], ["O", 0.9216, 0.512, 0.8781], ["O", 0.8004, 0.6489, 0.2889], ["Ga", 0.9989, 0.3327, 0.797], ["Ga", 0.6449, 0.291, 0.2874], ["O", 0.0683, 0.7817, 0.8604], ["O", 0.1615, 0.4065, 0.3632], ["Ga", 0.415, 0.6597, 0.4842], ["O", 0.9475, 0.0274, 0.7318], ["Ga", 0.9277, 0.2638, 0.5047], ["O", 0.8197, 0.1894, 0.7963], ["Ga", 0.8319, 0.724, 0.5464], ["O", 0.0228, 0.6237, 0.6582], ["O", 0.7265, 0.0179, 0.3553], ["O", 0.3474, 0.5987, 0.2954], ["Ga", 0.6409, 0.4507, 0.5992], ["O", 0.2169, 0.9471, 0.5403], ["Ga", 0.8063, 0.934, 0.8618], ["O", 0.7886, 0.8421, 0.5286], ["O", 0.1334, 0.9146, 0.651], ["O", 0.4686, 0.8102, 0.5257], ["O", 0.3966, 0.639, 0.6902], ["Ga", 0.5659, 0.6148, 0.4037], ["O", 0.5152, 0.3183, 0.2842], ["Ga", 0.9276, 0.3174, 0.2546], ["Ga", 0.3297, 0.0579, 0.8023], ["O", 0.5039, 0.0486, 0.5275], ["Ga", 0.3277, 0.1827, 0.7181], ["O", 0.5784, 0.0611, 0.6313], ["O", 0.1254, 0.5319, 0.7994], ["O", 0.8912, 0.8981, 0.3148], ["O", 0.8884, 0.2497, 0.3227], ["O", 0.2863, 0.4253, 0.6341], ["O", 0.5739, 0.5516, 0.6643], ["Ga", 0.0702, 0.5403, 0.5063], ["Ga", 0.9917, 0.9234, 0.6317], ["Si", 0.9329, 0.7139, 0.7563], ["Ga", 0.737, 0.3813, 0.5021], ["O", 0.6515, 0.8, 0.7194], ["O", 0.7094, 0.2557, 0.8894], ["O", 0.7805, 0.4953, 0.6342], ["O", 0.2782, 0.0195, 0.8776], ["O", 0.1257, 0.1007, 0.4617], ["O", 0.979, 0.9888, 0.8388], ["O", 0.4867, 0.1674, 0.8195], ["Si", 0.7405, 0.1499, 0.3369], ["O", 0.3852, 0.1752, 0.4749], ["O", 0.5512, 0.5059, 0.3486], ["Ga", 0.5462, 0.3296, 0.8055], ["Ga", 0.6117, 0.9817, 0.5161], ["Ga", 0.047, 0.6189, 0.8392], ["O", 0.9728, 0.3251, 0.8678], ["Ga", 0.7661, 0.0807, 0.4296], ["O", 0.5558, 0.7971, 0.6206], ["O", 0.3285, 0.4282, 0.733], ["Ga", 0.357, 0.0255, 0.496], ["Ga", 0.5178, 0.5054, 0.5193], ["Si", 0.8925, 0.6294, 0.65], ["Ga", 0.3695, 0.8335, 0.7545], ["O", 0.0709, 0.1499, 0.3511], ["O", 0.2139, 0.6728, 0.3722], ["O", 0.9743, 0.7259, 0.3808], ["Ga", 0.8753, 0.6748, 0.4369], ["O", 0.5658, 0.6224, 0.2417], ["Ga", 0.4059, 0.7687, 0.5898], ["O", 0.0339, 0.0027, 0.5704], ["Ga", 0.2378, 0.7321, 0.4362], ["O", 0.635, 0.7436, 0.3486], ["O", 0.3285, 0.032, 0.7256], ["O", 0.0075, 0.635, 0.3003], ["O", 0.7538, 0.1477, 0.4903], ["O", 0.6547, 0.3186, 0.5628], ["O", 0.8451, 0.1676, 0.2229], ["Si", 0.2843, 0.495, 0.6869], ["O", 0.3195, 0.4993, 0.8475], ["Ga", 0.6964, 0.9526, 0.6318], ["Ga", 0.1562, 0.6729, 0.6141], ["O", 0.2514, 0.194, 0.664], ["Ga", 0.0594, 0.0909, 0.7828], ["Ga", 0.043, 0.6216, 0.367], ["Si", 0.6053, 0.0683, 0.6919], ["Ga", 0.1638, 0.3076, 0.3042], ["O", 0.0908, 0.4078, 0.531], ["O", 0.5841, 0.5907, 0.7774], ["O", 0.8447, 0.9343, 0.63], ["O", 0.3954, 0.1349, 0.6042], ["Ga", 0.6818, 0.6282, 0.8424], ["O", 0.7129, 0.9004, 0.8029], ["Si", 0.4546, 0.3544, 0.3316], ["O", 0.3028, 0.8359, 0.6147], ["O", 0.8432, 0.707, 0.8018], ["Ga", 0.0771, 0.559, 0.7307], ["Ga", 0.0557, 0.0324, 0.3025], ["O", 0.3869, 0.5356, 0.5324], ["O", 0.9671, 0.1465, 0.5274], ["Ga", 0.7575, 0.4094, 0.8637], ["O", 0.7308, 0.0444, 0.6906], ["Ga", 0.0267, 0.1143, 0.4171], ["Ga", 0.2822, 0.6177, 0.8322], ["O", 0.5718, 0.6655, 0.4761], ["O", 0.9395, 0.3898, 0.743], ["Ga", 0.8723, 0.9979, 0.5613], ["O", 0.4803, 0.3952, 0.5797], ["O", 0.2152, 0.6923, 0.873], ["O", 0.3968, 0.3395, 0.8295], ["Ga", 0.5462, 0.1531, 0.584], ["O", 0.0803, 0.6635, 0.5526], ["Ga", 0.5562, 0.6912, 0.6695], ["O", 0.7994, 0.7811, 0.8819], ["O", 0.9912, 0.6246, 0.7711], ["O", 0.066, 0.6544, 0.4564], ["O", 0.3219, 0.3364, 0.3165], ["O", 0.643, 0.9192, 0.4558], ["Ga", 0.1819, 0.8822, 0.7146], ["Ga", 0.9967, 0.3396, 0.3771], ["O", 0.7312, 0.4124, 0.3393], ["Ga", 0.2717, 0.9712, 0.6065], ["Ga", 0.2934, 0.5736, 0.3592], ["O", 0.2651, 0.8824, 0.458], ["O", 0.2269, 0.1304, 0.7785], ["Ga", 0.7767, 0.8965, 0.3567], ["H", 0.2742, 0.561, 0.2735], ["H", 0.7549, 0.1313, 0.2244], ["H", 0.0558, 0.1622, 0.23], ["H", 0.4859, 0.6164, 0.2503], ["H", 0.9661, 0.3978, 0.8797], ["H", 0.4207, 0.3858, 0.8608], ["H", 0.3616, 0.078, 0.8904], ["H", 0.4794, 0.61, 0.8596]]}, "definitions": "The barrier for holes is the channel's valence edge less the insulator's, and that for electrons is the insulator's conduction edge less the channel's. By our own rule, the glass's valence edge passes over one filled level for every 20 anions, which in oxides usually puts it 0.2 to 0.7 eV under the highest, and with nitrogen can put it further. Its conduction edge passes over up to as many empty levels that are spread over fewer than ten atoms.", "run_times": ["r²SCAN and HSE06 on the channel in our DFT code, 2 runs (3 to 12 atoms): 17 to 235 s each on 16 vCPUs (AMD EPYC, Intel Xeon).", "melt, quench and vibrations of the glass with PET-MAD, 6 runs (125 atoms): 2,671 to 3,158 s each on 4 vCPUs (AMD EPYC).", "r²SCAN relaxation of the glass in our DFT code, 6 runs (125 atoms): 157 to 601 s each on 16 vCPUs (AMD EPYC, Intel Xeon).", "levels of the glass in our DFT code, once with HSE06 and twice with dielectric-dependent PBE0, 6 runs (125 atoms): 372 to 672 s each on 16 vCPUs (AMD EPYC).", "melt and quench of the film with PET-MAD, 16 runs (183 atoms): 2,686 to 5,617 s each on 4 vCPUs (AMD EPYC).", "relaxation of the sheet on the film with PET-MAD and D3, 16 runs (219 atoms): 542 to 863 s each on 4 vCPUs (AMD EPYC).", "r²SCAN+rVV10 relaxation of the stack in our DFT code, 16 runs (219 atoms): 113 to 386 s each on 16 vCPUs (AMD EPYC, Intel Xeon)."]}